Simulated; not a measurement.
{"formula": "SrIn2Sn2", "space_group": "I4/mmm", "property": "orbital make-up of the electronic states", "method": {"name": "r²SCAN, with Löwdin's projections of the states", "program": "our DFT code", "known_error": "In our tests on 61 crystals, our DFT code and VASP agreed within 0.05 eV on a centre and 1 point on a share nine times in ten, but another choice of orbitals often changes a share by 10 to 60% of itself, and typically moves a centre by 0.1 eV, or by 0.3 for an early metal's d and 0.7 for a metal's p."}, "notes": ["Our DFT code projects the states on free atoms' orbitals, made orthogonal by Löwdin's method, and our own script averages over energy, so counts and shares are approximate.", "A shell's centre is the mean energy of the middle 80% of its filled states, over all its element's atoms, and its marks are the means around their 10% and 90% points. Its count includes its share of the bonds, so a formally empty shell has one too.", "Energies are from the Fermi level, and states are counted down to −17 eV. A shell may have gaps between its marks, so its centre is a mean and needn't be a level. Weight in a distant band can pull a mark far out, and the centre too.", "Densities of states are of both spins, and are converged to about 5%, except beside narrow peaks and in dips. Those at the Fermi level are averaged over about 0.1 eV, so beside a steep edge they take in its tail.", "The rest of the states lies in shells that aren't named, such as most elements' outer s, or in no orbital, as between the atoms. Most metals' empty p shells aren't projected on, so their neighbours' counts and shares take in part of that weight.", "The empty d shell of Sr is projected on for the shares, and not for the counts.", "The d shell of Sr is wide enough to take in part of the neighbours' states, so its weight at the Fermi level can be too high.", "These states are calculated without spin–orbit coupling, which would split In 5p and Sn 5p.", "The remaining notes are on the crystal's structure and ground state.", "r²SCAN puts grey tin, the reference for Sn, about 0.1 eV per atom too far below white tin, the metal (against the real difference in Mehl et al., arXiv:2010.07168). So a metal's formation energy can be about 0.1 eV too high for each Sn atom, as our fit to measured intermetallics also finds, with a wide scatter. That changes its energy above the hull only where elemental Sn is a competing phase."], "caution": "The crystal's structure or ground state is in some doubt; see the notes after the results.", "values": {"filled_shells": {"In 5s": {"electrons_per_atom": 1.1, "centre_eV": -6.08, "lower_mark_eV": -9.4, "upper_mark_eV": -2.3}, "In 5p": {"electrons_per_atom": 2.3, "centre_eV": -3.39, "lower_mark_eV": -8.2, "upper_mark_eV": -0.8}, "Sn 5s": {"electrons_per_atom": 1.5, "centre_eV": -7.06, "lower_mark_eV": -9.7, "upper_mark_eV": -2.1}, "Sn 5p": {"electrons_per_atom": 2.8, "centre_eV": -2.7, "lower_mark_eV": -6.8, "upper_mark_eV": -0.6}}, "states_at_the_fermi_level_per_eV_per_atom": 0.36, "mean_states_per_eV_per_atom_in_ranges_from_the_fermi_level": {"−1.5 to 0 eV": 0.43, "−0.3 to 0 eV": 0.37, "0 to 0.3 eV": 0.35, "0 to 1.5 eV": 0.43}, "shares_at_the_fermi_level_percent": {"Sn 5p": 45, "In 5p": 26, "Sr 4d": 11, "Sn 5s": 7, "In 5s": 6, "the rest": 5}, "states_at_the_fermi_level_per_eV_per_atom_of_its_element": {"Sr 4d": 0.2, "In 5s": 0.051, "In 5p": 0.24, "Sn 5s": 0.068, "Sn 5p": 0.41}}, "structure": {"cell": {"a": 5.3, "c": 10.894}, "sites": [["Sr", "2a", 0, 0, 0], ["In", "4e", 0, 0, 0.3724], ["Sn", "4d", 0, 0.5, 0.25]], "relaxed_in": "r²SCAN", "starting_structure": "a calculated one from the Alexandria database"}, "ground_state": {"method": "r²SCAN", "program": "our DFT code", "energy_above_hull_meV_per_atom": 72, "magnetic_order": "none"}, "notes_on_the_results": {"notes": ["Within 1.5 eV of the Fermi level the density of states, per eV and atom and averaged over about 0.1 eV, is highest (0.81) at the upper end of that range. Within 1.5 eV of the Fermi level it is lowest (0.34) at +0.30 eV.", "The remaining notes are on the crystal's structure and ground state.", "Another structure of this formula, one from Alexandria in space group P-3m1, lies 64 meV per atom below the crystal."]}, "run_times": {"this_property": ["Our DFT code, r²SCAN single point with density of states, 2 runs (5 atoms, 8×8×8 k-mesh, 14×14×14 k-mesh for the density of states): 48 to 51 s each on 4 vCPUs (Intel Xeon).", "Of these, the runs added for the analysis of the shells (methods run: r²SCAN) used 3.4 vCPU-minutes.", "Of these, the runs added for the analysis of the Fermi level (methods run: r²SCAN) used 3.2 vCPU-minutes.", "A calculation may also rest on runs that weren't added for it."]}}